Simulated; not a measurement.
{"formula": "Nb3Te4Se2", "space_group": "P3m1", "property": "orbital make-up of the electronic states", "method": {"name": "r²SCAN+rVV10, with Löwdin's projections of the states", "program": "our DFT code", "known_error": "In our tests on 61 crystals, our DFT code and VASP agreed within 0.05 eV on a centre and 1 point on a share nine times in ten, but another choice of orbitals often changes a share by 10 to 60% of itself, and typically moves a centre by 0.1 eV, or by 0.3 for an early metal's d and 0.7 for a metal's p."}, "notes": ["Our DFT code projects the states on free atoms' orbitals, made orthogonal by Löwdin's method, and our own script averages over energy, so counts and shares are approximate.", "A shell's centre is the mean energy of the middle 80% of its filled states, over all its element's atoms, and its marks are the means around their 10% and 90% points. Its count includes its share of the bonds, so a formally empty shell has one too.", "Energies are from the Fermi level, and states are counted down to −17 eV. A shell may have gaps between its marks, so its centre is a mean and needn't be a level. Weight in a distant band can pull a mark far out, and the centre too.", "Densities of states are of both spins, and are converged to about 5%, except beside narrow peaks and in dips. Those at the Fermi level are averaged over about 0.1 eV, so beside a steep edge they take in its tail.", "The rest of the states lies in shells that aren't named, such as most elements' outer s, or in no orbital, as between the atoms. Most metals' empty p shells aren't projected on, so their neighbours' counts and shares take in part of that weight.", "These states are calculated without spin–orbit coupling, which would split Se 4p and Te 5p.", "The remaining notes are on the crystal's structure and ground state.", "r²SCAN+rVV10 can give a metal moments that are too large, or that the real one lacks, and can choose the wrong order."], "caution": "The crystal's structure or ground state is in some doubt; see the notes after the results.", "structure": {"cell": {"a": 3.614, "c": 21.232}, "sites": [["Nb", "1a", 0, 0, 0], ["Nb", "1a", 0, 0, 0.3475], ["Nb", "1b", "1/3", "2/3", 0.6655], ["Te", "1a", 0, 0, 0.578], ["Te", "1a", 0, 0, 0.7529], ["Te", "1b", "1/3", "2/3", 0.0876], ["Te", "1b", "1/3", "2/3", 0.9126], ["Se", "1b", "1/3", "2/3", 0.2709], ["Se", "1b", "1/3", "2/3", 0.4241]], "relaxed_in": "r²SCAN+rVV10", "starting_structure": "a calculated one from the Alexandria database"}, "values": {"filled_shells": {"Nb 4d": {"electrons_per_atom": 4.2, "centre_eV": -2.47, "lower_mark_eV": null, "upper_mark_eV": -0.5}, "Te 5s": {"electrons_per_atom": 1.8, "centre_eV": -11.04, "lower_mark_eV": -12.0, "upper_mark_eV": -7.0}, "Te 5p": {"electrons_per_atom": 4.1, "centre_eV": -2.67, "lower_mark_eV": -4.7, "upper_mark_eV": -0.8}, "Se 4p": {"electrons_per_atom": 4.4, "centre_eV": -3.11, "lower_mark_eV": -4.9, "upper_mark_eV": -1.3}}, "states_at_the_fermi_level_per_eV_per_atom": 0.4, "mean_states_per_eV_per_atom_in_ranges_from_the_fermi_level": {"−1.5 to 0 eV": 0.77, "−0.3 to 0 eV": 0.34, "0 to 0.3 eV": 0.46, "0 to 1.5 eV": 0.27}, "shares_at_the_fermi_level_percent": {"Nb 4d": 74, "Te 5p": 12, "Se 4p": 8, "Te 5s": 1, "the rest": 5}, "states_at_the_fermi_level_per_eV_per_atom_of_its_element": {"Nb 4d": 0.89, "Te 5s": 0.005, "Te 5p": 0.11, "Se 4p": 0.14}}, "ground_state": {"method": "r²SCAN+rVV10", "program": "our DFT code", "energy_above_hull_meV_per_atom": 42, "magnetic_order": "antiferromagnetic", "kind_of_order_is_decided_in_this_method": false}, "notes_on_the_results": {"notes": ["Part of Nb 4d lies far down, among the s bands, which pull its lower mark down to −6.9 eV, so that isn't given as a value.", "Within 1.5 eV of the Fermi level the density of states, per eV and atom and averaged over about 0.1 eV, is highest (1.14) at −1.40 eV. Within 1.5 eV of the Fermi level it is lowest (0.066) at +1.15 eV.", "The remaining notes are on the crystal's structure and ground state.", "The magnetic order is undecided, since the lowest states are too close to rank with confidence."]}, "run_times": {"this_property": ["Our DFT code, r²SCAN+rVV10 single point with density of states (18 atoms, 363 k-points, 1,323-point k-mesh for the density of states, spin-polarised): 5.3 min on 16 vCPUs (AMD EPYC)."]}}